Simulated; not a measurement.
{"formula": "Ag3Mg2RuO6", "space_group": "C2/m", "property": "band gap and magnetic moments under pressure", "method": {"name": "r²SCAN, from cells of slightly less and more volume with the shape and atoms relaxed, at 0 K", "program": "dft", "known_error": "In our tests of r²SCAN on nine mostly stiff crystals without moments, the gap's dE/d ln V was on average 1.0 eV from the measured one and its dE/dP 7 meV per GPa, though a soft crystal's error per GPa can be many times that, and those tests say nothing of a magnet's slopes."}, "notes": ["The remaining notes are on the crystal's structure and ground state.", "r²SCAN can choose the wrong magnetic order, or give one to a crystal that really has none."], "caution": "Some of these results are doubtful; see the notes after them.", "values": {"gap_slope_with_pressure_meV_per_GPa": -6.0, "gap_slope_with_log_volume_eV": 0.73, "least_direct_gap_slope_with_log_volume_eV": 0.74, "log_moment_slope_with_log_volume": 0.06, "hydrostatic_bulk_modulus_GPa": 123}, "structure": {"cell": {"a": 5.283, "b": 8.993, "c": 6.422, "beta": 113.26}, "sites": [["Ag", "2a", 0, 0, 0], ["Ag", "4g", 0, 0.3306, 0], ["Mg", "4h", 0, 0.3341, 0.5], ["Ru", "2c", 0, 0, 0.5], ["O", "4i", 0.4003, 0, 0.6832], ["O", "8j", 0.0752, 0.1587, 0.3218]], "relaxed_in": "r²SCAN", "starting_structure": "a calculated one from the Alexandria database"}, "ground_state": {"method": "r²SCAN", "program": "dft", "energy_above_hull_meV_per_atom": 24, "band_gap_eV": 0.83, "magnetic_order": "antiferromagnetic"}, "notes_on_the_results": {"notes": ["With 2% less and more volume (steps of 0.02 in ln V), and the shape and atoms relaxed, in the same magnetic order, the pressure changes by +2.57 and −2.35 GPa, which is a bulk modulus of 123 GPa. Each 1% of volume changes a by 0.41%, b by 0.22% and c by 0.06%, and the angles too.", "The r²SCAN gap changes by −13 meV when squeezed and by +16 meV when stretched, so dE/d ln V is 0.73 eV and dE/dP is −6.0 meV per GPa.", "The gap stays direct, so the least direct gap has nearly the same slope.", "The integral of the spin density's size, which is 0.24 μB per atom, changes by −0.13% when squeezed and by +0.13% when stretched, so d ln m/d ln V is 0.06.", "In this method a strain lowers the structure's energy, so it is mechanically unstable, and these results are for it with its symmetry kept.", "A slope of under 1 eV in the volume is within the method's error, so even its sign is unsure.", "The remaining notes are on the crystal's structure and ground state.", "Started from a learned potential's guess instead, DFT relaxes the crystal into another form, with space group C2/m and 12.48 Å³ per atom, which is 98 meV per atom lower, and which the energy above the hull doesn't count.", "Without a U, the gap in r²SCAN of a compound with moments on an open d shell can be several times too narrow.", "The ground state leaves out spin–orbit coupling, which is strong on Ru, and can change or remove the moments, and with them the order and any gap."]}, "run_times": {"this_property": ["r²SCAN relaxation in a fixed cell, 9 runs (24 atoms, 147 k-points, spin-polarised): from 28 s (2 steps) to 1.9 min (5 steps) on 16 vCPUs, summing to 8.8 min.", "r²SCAN single point with band energies, 3 runs (24 atoms, 147 k-points, bands at 53 k-points, spin-polarised): 25 to 29 s each on 16 vCPUs (AMD EPYC), summing to 81 s.", "Together these used 2.7 vCPU-hours."]}}